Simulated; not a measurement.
{"guest": "Si", "face": "IrAl(110)", "about": "Si in place of Al, from the face inwards. That bears on whether it gathers at the face of a growing film of IrAl, or is buried in it. The face was cut from the crystal with a = 3.01 Å, with Al and Ir outermost.", "method": "Plane-wave PAW DFT in VASP 6.6.1, with its usual datasets at 450 eV. rev-vdW-DF2 made the structures, from the proposals of the learned potential PET-MAD. RPBE, BEEF-vdW and r²SCAN+rVV10 are single points on those, with all lengths scaled to each one's own lattice. The face is an ideal one, in a small cell with no other defect, and energies are electronic unless they say otherwise. The slab is Al24Ir24, 10.8 Å thick with its lowest 16 atoms held, in a cell of 0.51 nm² by 24.1 Å. Its k-mesh is 3×3 for structures and 5×5 for energies, which are extrapolated from a Gaussian smearing of 0.2 eV, and have a dipole correction. The slab's runs have no spin, and each state was tested for a magnet from one start in rev-vdW-DF2. Against rev-vdW-DF2's, lengths are +0.8% in RPBE, +0.5% in BEEF-vdW, -0.5% in r²SCAN+rVV10. The guest is counted from solid Si, and the atom that it replaces from solid Al, which needn't be in equilibrium with this compound.", "search": "One Al atom was replaced in each of 3 of its planes. At each site, PET-MAD relaxed 32 starts up to 1.5 Å off the site, and DFT the lowest one or two that stayed within 2.4 Å of it and left the other atoms on theirs. Any structure in which whole planes of the film had slid was set aside, even if lower, since these values are for the unfaulted film. The guest may be lower between the atoms, on top of the face, or where a neighbour has filled the site, none of which is sought here, and nor is any barrier.", "known_errors": ["Our check against measurements, mostly quoted ones, had only lone atoms in pure metals, with no halogen and only two on a lattice site. It added the interstitials' zero-point energies. For the deepest H's energy against the enthalpy of solution in the bulk, in 14 cases (H), rev-vdW-DF2 was off by a mean 0.11 eV (24% of their mean size), and by 21% in the changes between them, which met our mark. The first figure is 42% in RPBE, 52% in BEEF-vdW and 23% in r²SCAN+rVV10. For the face's state against the deepest, beside the enthalpy of segregation, in 15 cases (C, S, Si and H), rev-vdW-DF2 was off by a mean 0.29 eV (23% of their mean size), and by 56% in the changes between them, which missed our mark. The first figure is 25% in RPBE, 25% in BEEF-vdW and 30% in r²SCAN+rVV10. Those on a lattice site were off by 0.70 eV (50%) and 0.75 eV (79%), against measurements that we had marked beforehand as weak.", "In random samples, the differences between a case's states and tops moved by a mean 0.01 eV (1% of their mean size) and at most 0.10 eV, in 174 cases, with two more k-points each way in rev-vdW-DF2. Lone atoms' formation energies then moved by a mean 0.01 eV (1% of their mean size) and at most 0.14 eV, in 171 cases. The Bader charges' grid wasn't tested.", "Our DFT code, a second code with its own datasets, differed on the energies between states and tops by a mean 0.02 eV (1% of their mean size) and at most 0.14 eV, in 122 cases, and in r²SCAN+rVV10 by a mean 0.02 eV (1% of their mean size) and at most 0.15 eV, in 122 cases. It didn't repeat the formation energies.", "On lattice sites, a larger slab moved those differences in rev-vdW-DF2 by a mean 0.11 eV (13% of their mean size) and at most 0.53 eV, in 18 cases, and the formation energies by a mean 0.09 eV (5% of their mean size) and at most 0.59 eV, in 20 cases.", "Between the atoms, a larger slab moved those differences in rev-vdW-DF2 by a mean 0.08 eV (4% of their mean size) and at most 0.37 eV, in 9 cases, and the formation energies by a mean 0.05 eV (4% of their mean size) and at most 0.20 eV, in 9 cases.", "With three times the starts, on the same potential, 1 of 119 states and 1 of 15 tops were new or over 0.05 eV lower."], "sites": [{"site_under_the_outermost_atoms_Å": 0.0, "the_guest_lies": "in the site", "formation_energy_eV": {"rev-vdW-DF2": 0.43, "RPBE": 0.38, "BEEF-vdW": 0.43, "r²SCAN+rVV10": 0.42, "range": "0.05 eV, 12% of their mean size", "signs": "agree"}, "energy_over_that_at_4.4_Å_eV": {"rev-vdW-DF2": -0.55, "RPBE": -0.55, "BEEF-vdW": -0.56, "r²SCAN+rVV10": -0.66, "range": "0.11 eV, 19% of their mean size", "signs": "agree"}, "in_rev-vdW-DF2": {"move_off_the_site_Å": 0.09, "height_over_the_clean_face's_outermost_atoms_Å": -0.09, "nearest_neighbours_Å": {"Ir": [2.54, 2.54, 2.54, 2.54, 2.7, 2.7], "Al": [3.06, 3.06, 3.06, 3.06]}, "bader_charge_e": 0.73, "largest_move_of_a_film_atom_Å": 0.08, "it_and_its_neighbours_Å": "Si 0.00 0.00 -0.09; Ir 0.00 -2.53 -0.25; Ir -2.39 -0.85 -0.25; Ir 0.00 2.53 -0.25; Ir 2.39 0.85 -0.25; Ir 1.22 -0.86 -2.33; Ir -1.22 0.86 -2.33; Al -1.24 -1.75 -2.27; Al 1.24 1.75 -2.27; Al 2.50 -1.77 0.00; Al -2.50 1.77 0.00"}}, {"site_under_the_outermost_atoms_Å": 2.2, "the_guest_lies": "in the site", "formation_energy_eV": {"rev-vdW-DF2": 0.62, "RPBE": 0.6, "BEEF-vdW": 0.65, "r²SCAN+rVV10": 0.69, "range": "0.09 eV, 14% of their mean size", "signs": "agree"}, "energy_over_that_at_4.4_Å_eV": {"rev-vdW-DF2": -0.35, "RPBE": -0.33, "BEEF-vdW": -0.34, "r²SCAN+rVV10": -0.39, "range": "0.06 eV, 17% of their mean size", "signs": "agree"}, "in_rev-vdW-DF2": {"move_off_the_site_Å": 0.03, "height_over_the_clean_face's_outermost_atoms_Å": -2.22, "nearest_neighbours_Å": {"Ir": [2.42, 2.42, 2.57, 2.57, 2.57, 2.57, 2.64, 2.64]}, "bader_charge_e": 1.23, "largest_move_of_a_film_atom_Å": 0.07, "it_and_its_neighbours_Å": "Si 0.00 0.00 -2.22; Ir 1.20 -0.85 -0.30; Ir -1.20 0.85 -0.30; Ir -2.42 -0.85 -2.35; Ir 0.00 2.56 -2.35; Ir 0.00 -2.57 -2.35; Ir 2.42 0.85 -2.35; Ir -1.21 0.85 -4.40; Ir 1.21 -0.85 -4.40"}}, {"site_under_the_outermost_atoms_Å": 4.4, "the_guest_lies": "in the site", "formation_energy_eV": {"rev-vdW-DF2": 0.98, "RPBE": 0.93, "BEEF-vdW": 0.99, "r²SCAN+rVV10": 1.08, "range": "0.15 eV, 15% of their mean size", "signs": "agree"}, "in_rev-vdW-DF2": {"move_off_the_site_Å": 0.01, "height_over_the_clean_face's_outermost_atoms_Å": -4.39, "nearest_neighbours_Å": {"Ir": [2.47, 2.47, 2.57, 2.57, 2.57, 2.57, 2.58, 2.58]}, "bader_charge_e": 1.19, "largest_move_of_a_film_atom_Å": 0.06, "it_and_its_neighbours_Å": "Si 0.00 0.00 -4.39; Ir -1.20 0.85 -2.40; Ir 1.20 -0.85 -2.40; Ir 2.42 0.86 -4.44; Ir 0.00 2.57 -4.44; Ir -2.42 -0.86 -4.44; Ir 0.00 -2.57 -4.44; Ir -1.21 0.85 -6.50; Ir 1.21 -0.85 -6.50"}}], "run_times": ["rev-vdW-DF2 single points on a crystal at several volumes in VASP, 3 runs (1 to 2 atoms): 364 to 395 s each on 16 vCPUs (AMD EPYC).", "RPBE single points on a crystal at several volumes in VASP, 3 runs (1 to 2 atoms): 19 to 24 s each on 16 vCPUs (AMD EPYC).", "BEEF-vdW single points on a crystal at several volumes in VASP, 3 runs (1 to 2 atoms): 347 to 438 s each on 16 vCPUs (AMD EPYC).", "r²SCAN+rVV10 single points on a crystal at several volumes in VASP, 3 runs (1 to 2 atoms): 100 to 367 s each on 16 vCPUs (AMD EPYC).", "a search with the learned potential PET-MAD, 4 runs (48 atoms): 31 to 50 s each on 16 vCPUs (AMD EPYC, Intel Xeon).", "rev-vdW-DF2 relaxation of a slab in VASP, with the learned potential PET-MAD choosing the steps, 5 runs (48 atoms): 202 to 588 s each on 16 vCPUs (AMD EPYC, Intel Xeon).", "rev-vdW-DF2 single point on a slab in VASP, with Bader's charges by critic2, 4 runs (48 atoms): 297 to 425 s each on 16 vCPUs (AMD EPYC, Intel Xeon).", "RPBE, BEEF-vdW and r²SCAN+rVV10 single points on a slab in VASP, 4 runs (48 atoms): 912 to 1,588 s each on 16 vCPUs (AMD EPYC, Intel Xeon).", "rev-vdW-DF2 test for spin in VASP, 4 runs (48 atoms): 467 to 706 s each on 16 vCPUs (AMD EPYC)."]}